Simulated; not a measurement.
{"material": "amorphous Si₀.₇La₀.₃O₁.₈₅ on monolayer WS₂", "family": "amorphous insulators on monolayer channels", "design": {"channel": "WS2", "host": "Si", "guest": "La", "share": 0.3, "nitrogen": 0}, "what": "one periodic stack of amorphous Si₀.₇La₀.₃O₁.₈₅ and monolayer WS₂, with two interfaces", "formula": "La12W12H8O78S24Si28", "method": "A stack is periodic, with one perfect trigonal prismatic sheet of 12 formula units between the two faces of a film of the insulator. The film was melted and quenched alone by the learned potential PET-MAD, with every mass set to 25 u, and four hydrogens on each face, which extra anions balance (two H₂O in an oxide). Restraints kept it within 21 Å, the anions apart, and each hydrogen on an anion near its face. That potential, with D3's dispersion, laid the sheet on the film and set the stack's height. Then r²SCAN+rVV10 relaxed its atoms for up to about eight steps at Γ, and r²SCAN at one other k-point lined up the sheet and the film's middle by the potentials at their atoms. The insulator's edges are medians over 6 cells of the glass alone, which PET-MAD quenched and r²SCAN relaxed. They are from PBE0 with 1/ε∞ of exact exchange, in one snapshot of PET-MAD's zero-point and 300 K vibrations. The sheet is cut from the 2H crystal, as r²SCAN+rVV10 relaxes that. Its edges are the free sheet's in HSE06, each moved as spin–orbit coupling moves r²SCAN's. The code is our DFT code, but for the crystal, the spin–orbit shifts and the glass's ε∞, which are VASP's.", "check_against_measurements": {"summary": "This method failed its check, against 20 barriers for holes by photoemission on MoS₂ and WS₂ of one or more layers. A change of insulator was 1.31 eV off (root mean square), where 0.5 was allowed and predicting no change gives 1.28. The values were 1.0 eV off, and the worst, one each of TiO₂ and ZnO, 2.5 eV. Three changes of channel on silica were 0.95 eV off, against 0.57. Six conduction edges by internal photoemission were from 0.4 eV too low to 1.4 eV too high. These figures are from before hydrogen was tethered to the anions in the melt. The channel's gap, which the barrier for electrons subtracts, is unchecked, as are the density, the permittivity and the bonds.", "properties": {}}, "caveats": ["The barriers rest on the dipoles of the film's faces, which the potential and the assumed amount of hydrogen set, and the standard errors leave that out. The potential feels no long-range field, and nothing keeps a film unpolarised. So a stack's barriers are for the film's middle, between faces whose own can differ by 2 eV. An insulator that is grown on a sheet may meet it quite differently, and its screening of the sheet's gap isn't included.", "A stack has a gap if r²SCAN gives it over 0.3 eV at its one k-point. The others are averaged in, and the mean is unsound if they are the majority.", "By our own rule, a cell is partly crystallised if its cations' strongest Bragg peak is over half a perfect crystal's. Glassy ones have 0.15 to 0.4 of it, and some lie between.", "The hybrid's gaps of these glasses can miss those of real films by about 2 eV either way. Silica's is 9.9 eV against a measured 8.9 (Afanas'ev and Stesmans, 2000).", "The quick quench leaves defects in some films, such as molecules of water, or silicon with under four anions."], "against_photoemission": "This very pair wasn't compared. In the check's SiO₂ on monolayer WS₂, the barrier for holes is 0.97 eV above one group's measured value. In the check's SiO₂ on multilayer WS₂, the insulator's conduction edge over the channel's valence edge is 0.59 eV above one group's measured value, and the barrier for holes is 0.85 eV above one group's measured value. This design may miss by another amount.", "this_stack": {"electron_barrier_ev": 2.538, "hole_barrier_ev": 3.275, "r2scan_gap_at_one_k_point_ev": 2.421}, "mean_of_all_stacks": {"electron_barrier_ev": 2.603, "hole_barrier_ev": 3.208, "percent_with_a_gap": 100.0}, "partly_crystallised": false, "strongest_bragg_peak_of_the_cations": 0.19, "closest_pair_across_without_hydrogen": {"atoms": "S–O", "angstrom": 2.93}, "hydrogens_on_no_anion": 0, "oxygens_with_two_or_more_hydrogens": 0, "silicons_with_under_four_anions": 0, "quench_ps": 13.8, "structure_from_learned_potential": {"lattice_angstrom": [[10.97, 0.0, 0.0], [-5.485, 9.5, 0.0], [0.0, 0.0, 27.381]], "sites_fractional": [["W", 0.1963, 0.6653, 0.0642], ["S", 0.8623, 0.3312, 0.0077], ["S", 0.8631, 0.332, 0.1218], ["W", 0.3626, 0.9982, 0.0648], ["S", 0.0294, 0.6649, 0.0071], ["S", 0.0297, 0.6657, 0.1212], ["W", 0.1958, 0.1648, 0.0653], ["S", 0.8627, 0.8325, 0.0074], ["S", 0.8641, 0.8326, 0.1203], ["W", 0.3636, 0.5001, 0.065], ["S", 0.0303, 0.1655, 0.0077], ["S", 0.0292, 0.1657, 0.1219], ["W", 0.5295, 0.8318, 0.0651], ["S", 0.1962, 0.4976, 0.0069], ["S", 0.1957, 0.4989, 0.1214], ["W", 0.5302, 0.3311, 0.0653], ["S", 0.197, 0.9996, 0.0077], ["S", 0.1951, 0.9976, 0.1218], ["W", 0.696, 0.665, 0.0644], ["S", 0.3644, 0.3325, 0.0094], ["S", 0.3626, 0.3322, 0.1221], ["W", 0.8634, 0.9993, 0.0649], ["S", 0.5299, 0.6661, 0.0078], ["S", 0.5311, 0.6664, 0.122], ["W", 0.6962, 0.1648, 0.0649], ["S", 0.3638, 0.8325, 0.0077], ["S", 0.3623, 0.8316, 0.1219], ["W", 0.8635, 0.4983, 0.0645], ["S", 0.5294, 0.1651, 0.0081], ["S", 0.5292, 0.1639, 0.1221], ["W", 0.03, 0.8317, 0.064], ["S", 0.6963, 0.498, 0.0076], ["S", 0.6969, 0.4985, 0.1216], ["W", 0.0295, 0.3318, 0.0646], ["S", 0.6974, 0.998, 0.0088], ["S", 0.6966, 0.9989, 0.1221], ["La", 0.6267, 0.0392, 0.5832], ["La", 0.7625, 0.4923, 0.2724], ["Si", 0.9541, 0.3067, 0.2922], ["O", 0.5565, 0.6691, 0.5932], ["O", 0.7604, 0.2288, 0.6447], ["O", 0.5181, 0.3248, 0.2745], ["O", 0.4536, 0.2349, 0.3686], ["O", 0.97, 0.1694, 0.8087], ["O", 0.3678, 0.8666, 0.8472], ["Si", 0.6566, 0.7365, 0.4681], ["O", 0.125, 0.1725, 0.7342], ["O", 0.9769, 0.4519, 0.853], ["O", 0.3358, 0.4249, 0.751], ["O", 0.2492, 0.234, 0.9093], ["O", 0.6542, 0.1854, 0.4062], ["La", 0.3128, 0.8594, 0.4878], ["Si", 0.8273, 0.0083, 0.2652], ["O", 0.7688, 0.4504, 0.7028], ["O", 0.1463, 0.9731, 0.4843], ["O", 0.1053, 0.3869, 0.4965], ["O", 0.4708, 0.8245, 0.5436], ["O", 0.4963, 0.0374, 0.3327], ["O", 0.3998, 0.229, 0.7429], ["O", 0.7983, 0.4322, 0.3631], ["O", 0.4361, 0.2499, 0.63], ["Si", 0.0889, 0.989, 0.5362], ["La", 0.9686, 0.4604, 0.6589], ["Si", 0.3666, 0.2779, 0.8654], ["O", 0.7716, 0.6899, 0.4696], ["O", 0.5969, 0.7105, 0.4114], ["O", 0.0809, 0.9068, 0.2637], ["O", 0.9524, 0.8926, 0.6569], ["O", 0.2194, 0.1219, 0.5655], ["La", 0.2053, 0.1067, 0.4108], ["Si", 0.0348, 0.3066, 0.4467], ["O", 0.6428, 0.0339, 0.8392], ["O", 0.8548, 0.2314, 0.3407], ["O", 0.3405, 0.5652, 0.3693], ["Si", 0.966, 0.1299, 0.7534], ["O", 0.0777, 0.9458, 0.3604], ["Si", 0.8268, 0.9025, 0.6827], ["Si", 0.3317, 0.1089, 0.6009], ["O", 0.4115, 0.0381, 0.5731], ["Si", 0.1398, 0.5101, 0.5378], ["Si", 0.9823, 0.8753, 0.3121], ["O", 0.833, 0.6852, 0.2208], ["O", 0.3989, 0.7766, 0.4299], ["O", 0.7074, 0.2769, 0.8842], ["O", 0.9647, 0.6224, 0.767], ["O", 0.5185, 0.636, 0.5005], ["O", 0.0445, 0.8517, 0.5717], ["O", 0.2548, 0.231, 0.8198], ["Si", 0.8069, 0.3006, 0.3832], ["Si", 0.2757, 0.2553, 0.761], ["O", 0.7841, 0.0112, 0.6571], ["O", 0.585, 0.5061, 0.3428], ["O", 0.502, 0.8339, 0.6475], ["O", 0.1513, 0.3241, 0.4048], ["O", 0.8035, 0.5526, 0.8746], ["Si", 0.7993, 0.5202, 0.7581], ["Si", 0.3333, 0.5597, 0.7249], ["Si", 0.4681, 0.351, 0.3256], ["O", 0.5648, 0.0092, 0.9203], ["O", 0.1494, 0.6454, 0.5122], ["La", 0.3055, 0.8306, 0.6786], ["O", 0.305, 0.3235, 0.334], ["Si", 0.8172, 0.4204, 0.8528], ["O", 0.062, 0.7177, 0.6509], ["La", 0.482, 0.0715, 0.7843], ["O", 0.8185, 0.928, 0.2146], ["Si", 0.4976, 0.1154, 0.3826], ["O", 0.6136, 0.0624, 0.7192], ["O", 0.7231, 0.902, 0.481], ["O", 0.405, 0.8578, 0.2603], ["O", 0.2899, 0.8809, 0.7535], ["La", 0.5462, 0.4148, 0.6863], ["O", 0.9414, 0.1754, 0.2602], ["O", 0.5381, 0.769, 0.8776], ["Si", 0.857, 0.0458, 0.5002], ["O", 0.8679, 0.9619, 0.7384], ["O", 0.2711, 0.5332, 0.8488], ["O", 0.8561, 0.1581, 0.9094], ["Si", 0.5115, 0.8978, 0.8732], ["O", 0.2969, 0.5498, 0.5594], ["Si", 0.4558, 0.6709, 0.5478], ["O", 0.6811, 0.5688, 0.7624], ["Si", 0.5431, 0.7144, 0.6477], ["O", 0.0361, 0.4528, 0.5846], ["O", 0.5206, 0.8131, 0.3408], ["O", 0.908, 0.402, 0.2633], ["O", 0.3748, 0.0287, 0.4219], ["La", 0.549, 0.6275, 0.819], ["La", 0.1789, 0.6711, 0.8035], ["La", 0.0681, 0.3006, 0.8758], ["O", 0.2242, 0.985, 0.6425], ["O", 0.4847, 0.4368, 0.8651], ["Si", 0.7078, 0.128, 0.8914], ["O", 0.8881, 0.7075, 0.3209], ["O", 0.8764, 0.9403, 0.3083], ["O", 0.7956, 0.13, 0.5285], ["O", 0.1889, 0.5573, 0.7114], ["Si", 0.7564, 0.1288, 0.6881], ["O", 0.9631, 0.1359, 0.4551], ["O", 0.4178, 0.689, 0.7613], ["O", 0.7467, 0.3868, 0.7982], ["Si", 0.5247, 0.9262, 0.3025], ["Si", 0.46, 0.7187, 0.3893], ["La", 0.7718, 0.6142, 0.3925], ["O", 0.924, 0.3499, 0.427], ["O", 0.4238, 0.5692, 0.6753], ["O", 0.9051, 0.2144, 0.7197], ["Si", 0.0609, 0.8542, 0.6301], ["O", 0.6854, 0.7483, 0.6783], ["O", 0.435, 0.1747, 0.8635], ["O", 0.6762, 0.9959, 0.2765], ["Si", 0.2288, 0.4096, 0.3533], ["O", 0.1153, 0.3988, 0.3144], ["O", 0.9537, 0.0103, 0.5359], ["H", 0.0244, 0.8417, 0.2379], ["H", 0.325, 0.8706, 0.2645], ["H", 0.8174, 0.8377, 0.2181], ["H", 0.817, 0.6638, 0.1866], ["H", 0.2871, 0.2591, 0.9427], ["H", 0.3245, 0.5933, 0.876], ["H", 0.5288, 0.2184, 0.8789], ["H", 0.7964, 0.557, 0.9095]]}, "structure_after_r2scan": {"lattice_angstrom": [[10.97, 0.0, 0.0], [-5.485, 9.5, 0.0], [0.0, 0.0, 27.381]], "sites_fractional": [["W", 0.2146, 0.674, 0.0654], ["S", 0.8822, 0.3414, 0.0079], ["S", 0.8812, 0.341, 0.1226], ["W", 0.3816, 0.0075, 0.0652], ["S", 0.0489, 0.6741, 0.0074], ["S", 0.0482, 0.6747, 0.1225], ["W", 0.2141, 0.1737, 0.0657], ["S", 0.8814, 0.8415, 0.0074], ["S", 0.8831, 0.842, 0.1213], ["W", 0.382, 0.5088, 0.0658], ["S", 0.0481, 0.1747, 0.0082], ["S", 0.0475, 0.1739, 0.1231], ["W", 0.5484, 0.8411, 0.0657], ["S", 0.215, 0.5073, 0.0079], ["S", 0.2147, 0.5078, 0.123], ["W", 0.5484, 0.3399, 0.0654], ["S", 0.2157, 0.0084, 0.0077], ["S", 0.2144, 0.0067, 0.1226], ["W", 0.7149, 0.6747, 0.0649], ["S", 0.3823, 0.342, 0.0093], ["S", 0.3816, 0.3408, 0.1229], ["W", 0.8814, 0.0081, 0.0654], ["S", 0.5479, 0.6748, 0.008], ["S", 0.5495, 0.6749, 0.123], ["W", 0.7147, 0.1741, 0.065], ["S", 0.381, 0.8399, 0.0083], ["S", 0.3811, 0.8409, 0.1228], ["W", 0.8824, 0.5079, 0.0649], ["S", 0.5478, 0.1744, 0.0079], ["S", 0.5483, 0.1736, 0.1228], ["W", 0.0487, 0.8409, 0.0646], ["S", 0.7149, 0.5074, 0.0077], ["S", 0.7148, 0.5065, 0.1218], ["W", 0.0483, 0.341, 0.0656], ["S", 0.7148, 0.0063, 0.0087], ["S", 0.7151, 0.0087, 0.1229], ["La", 0.6213, 0.0378, 0.5809], ["La", 0.7644, 0.4891, 0.2728], ["Si", 0.9536, 0.3004, 0.2928], ["O", 0.5559, 0.6733, 0.5929], ["O", 0.7523, 0.2254, 0.6433], ["O", 0.5207, 0.3194, 0.2766], ["O", 0.4592, 0.2385, 0.3716], ["O", 0.9558, 0.1627, 0.8079], ["O", 0.3582, 0.8655, 0.8478], ["Si", 0.6587, 0.7418, 0.467], ["O", 0.1157, 0.1698, 0.7341], ["O", 0.9639, 0.4461, 0.8522], ["O", 0.3295, 0.4209, 0.749], ["O", 0.2433, 0.2383, 0.9097], ["O", 0.6589, 0.1864, 0.4085], ["La", 0.3024, 0.8492, 0.4862], ["Si", 0.8225, 0.0024, 0.2653], ["O", 0.7573, 0.4448, 0.7021], ["O", 0.1408, 0.9665, 0.4831], ["O", 0.1048, 0.3803, 0.4976], ["O", 0.4663, 0.8217, 0.5414], ["O", 0.5011, 0.0422, 0.3344], ["O", 0.389, 0.2222, 0.7436], ["O", 0.7982, 0.4304, 0.3631], ["O", 0.4229, 0.2462, 0.63], ["Si", 0.0822, 0.9833, 0.5347], ["La", 0.962, 0.4553, 0.6591], ["Si", 0.3577, 0.2779, 0.865], ["O", 0.78, 0.7035, 0.4683], ["O", 0.5964, 0.7115, 0.4108], ["O", 0.0802, 0.9117, 0.263], ["O", 0.9352, 0.8826, 0.6547], ["O", 0.2128, 0.1166, 0.5638], ["La", 0.2089, 0.1095, 0.4104], ["Si", 0.036, 0.3059, 0.4467], ["O", 0.6338, 0.027, 0.8399], ["O", 0.8564, 0.2286, 0.3421], ["O", 0.3423, 0.5621, 0.3677], ["Si", 0.9559, 0.1259, 0.7525], ["O", 0.0792, 0.9516, 0.3592], ["Si", 0.8145, 0.8972, 0.6822], ["Si", 0.32, 0.1035, 0.6016], ["O", 0.4014, 0.0293, 0.5774], ["Si", 0.1396, 0.5038, 0.5386], ["Si", 0.9822, 0.8753, 0.3117], ["O", 0.832, 0.6838, 0.2212], ["O", 0.3912, 0.7669, 0.4295], ["O", 0.6958, 0.2703, 0.8838], ["O", 0.9532, 0.6155, 0.7671], ["O", 0.5241, 0.6364, 0.5002], ["O", 0.0364, 0.8466, 0.5705], ["O", 0.2443, 0.2313, 0.8198], ["Si", 0.8097, 0.3008, 0.3839], ["Si", 0.2664, 0.2522, 0.7609], ["O", 0.7723, 0.0059, 0.6564], ["O", 0.5854, 0.5064, 0.3432], ["O", 0.4898, 0.8304, 0.6462], ["O", 0.154, 0.3241, 0.4055], ["O", 0.7898, 0.5457, 0.8734], ["Si", 0.7886, 0.5132, 0.7575], ["Si", 0.3282, 0.5587, 0.725], ["Si", 0.4711, 0.3494, 0.3272], ["O", 0.5572, 0.0046, 0.9211], ["O", 0.143, 0.6366, 0.5134], ["La", 0.2958, 0.8305, 0.6772], ["O", 0.3064, 0.3184, 0.3354], ["Si", 0.804, 0.4133, 0.852], ["O", 0.0507, 0.7128, 0.6502], ["La", 0.4739, 0.0673, 0.7845], ["O", 0.8104, 0.921, 0.2146], ["Si", 0.5023, 0.1179, 0.3847], ["O", 0.6042, 0.061, 0.7183], ["O", 0.7167, 0.9057, 0.4802], ["O", 0.4031, 0.8648, 0.2611], ["O", 0.2846, 0.8768, 0.7529], ["La", 0.5338, 0.4105, 0.686], ["O", 0.9401, 0.1686, 0.2611], ["O", 0.5215, 0.7607, 0.8785], ["Si", 0.8544, 0.047, 0.4993], ["O", 0.859, 0.9579, 0.7375], ["O", 0.2547, 0.529, 0.848], ["O", 0.8482, 0.1557, 0.9097], ["Si", 0.5005, 0.893, 0.8741], ["O", 0.2992, 0.5461, 0.5581], ["Si", 0.4562, 0.6702, 0.5464], ["O", 0.6726, 0.5643, 0.762], ["Si", 0.5326, 0.7121, 0.6473], ["O", 0.0412, 0.4487, 0.587], ["O", 0.5161, 0.813, 0.3405], ["O", 0.9072, 0.3953, 0.2637], ["O", 0.3786, 0.0297, 0.4236], ["La", 0.55, 0.6297, 0.8188], ["La", 0.1679, 0.6686, 0.8038], ["La", 0.058, 0.2967, 0.8737], ["O", 0.2087, 0.9823, 0.6429], ["O", 0.4774, 0.4364, 0.8643], ["Si", 0.6991, 0.123, 0.8917], ["O", 0.8956, 0.7074, 0.3215], ["O", 0.8678, 0.9301, 0.3081], ["O", 0.7967, 0.1333, 0.5286], ["O", 0.1831, 0.5578, 0.7137], ["Si", 0.7463, 0.125, 0.687], ["O", 0.9597, 0.1348, 0.4538], ["O", 0.42, 0.6869, 0.7609], ["O", 0.7341, 0.3783, 0.7971], ["Si", 0.5236, 0.9291, 0.303], ["Si", 0.4578, 0.7158, 0.3883], ["La", 0.7743, 0.6167, 0.3924], ["O", 0.9291, 0.3545, 0.4271], ["O", 0.4111, 0.5658, 0.6734], ["O", 0.8954, 0.2103, 0.7185], ["Si", 0.0482, 0.8486, 0.6292], ["O", 0.6712, 0.7442, 0.6797], ["O", 0.4235, 0.1725, 0.8629], ["O", 0.6741, 0.996, 0.2765], ["Si", 0.2299, 0.4057, 0.3533], ["O", 0.1157, 0.3925, 0.3143], ["O", 0.9485, 0.0065, 0.5343], ["H", 0.0244, 0.8462, 0.2372], ["H", 0.3227, 0.8768, 0.2653], ["H", 0.8124, 0.8321, 0.2183], ["H", 0.8159, 0.6623, 0.187], ["H", 0.2841, 0.2657, 0.9424], ["H", 0.3201, 0.5924, 0.8724], ["H", 0.516, 0.2132, 0.8791], ["H", 0.7657, 0.5415, 0.9075]]}, "definitions": "The barrier for holes is the channel's valence edge less the insulator's, and that for electrons is the insulator's conduction edge less the channel's. By our own rule, the glass's valence edge passes over one filled level for every 20 anions, which in oxides usually puts it 0.2 to 0.7 eV under the highest, and with nitrogen can put it further. Its conduction edge passes over up to as many empty levels that are spread over fewer than ten atoms.", "run_times": ["r²SCAN and HSE06 on the channel in our DFT code, 2 runs (3 to 12 atoms): 22 to 28 s each on 16 vCPUs (AMD EPYC, Intel Xeon).", "melt, quench and vibrations of the glass with PET-MAD, 6 runs (114 atoms): 1,766 to 1,977 s each on 4 vCPUs (AMD EPYC).", "r²SCAN relaxation of the glass in our DFT code, 6 runs (114 atoms): 134 to 541 s each on 16 vCPUs (AMD EPYC, Intel Xeon).", "levels of the glass in our DFT code, once with HSE06 and twice with dielectric-dependent PBE0, 6 runs (114 atoms): 305 to 503 s each on 16 vCPUs (AMD EPYC, Intel Xeon).", "melt and quench of the film with PET-MAD, 16 runs (126 atoms): 1,915 to 2,377 s each on 4 vCPUs (AMD EPYC).", "relaxation of the sheet on the film with PET-MAD and D3, 16 runs (162 atoms): 507 to 675 s each on 4 vCPUs (AMD EPYC).", "r²SCAN+rVV10 relaxation of the stack in our DFT code, 16 runs (162 atoms): 67 to 186 s each on 16 vCPUs (AMD EPYC, Intel Xeon)."]}